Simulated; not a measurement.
{"formula": "Cs3Na2Br5", "space_group": "Immm", "property": "relaxed structure and formation energy", "method": {"name": "r²SCAN+rVV10", "program": "dft"}, "notes": ["A learned potential took the relaxation's first steps, and DFT finished it. No distortion of lower symmetry was looked for, except any that an order of spins or orbitals brings, so the crystal may be unstable against one.", "The hull is built from a list of measured and predicted phases of these elements, in the same method. Most of those were relaxed by a learned potential and then loosely by DFT, which in a few left the potential's cell as it was.", "A label such as Cs1 counts that element's sites, in the structure's order.", "The formation energy is relative to bcc Cs, bcc Na and solid Br₂.", "Our list of phases has no other structure of this formula, so none was compared.", "The gap of a halide in r²SCAN+rVV10 is typically 25 to 35% too narrow, by our tests."], "values": {"formation_energy_eV_per_atom": -1.933, "energy_above_hull_meV_per_atom": 23, "cohesive_energy_eV_per_atom": 3.13, "band_gap_eV": 4.78, "gap_is_direct": true, "least_direct_gap_eV": 4.78, "density_g_per_cm3": 3.96, "volume_Å3_per_atom": 35.37, "magnetic_order": "none", "dimensions_of_bonding": 3, "is_polar": false, "nearest_neighbours_Å": {"Na–Br": 2.84, "Cs–Br": 3.65}, "neighbours": {"Cs1": "8 Br (4 at 3.69 and 4 at 3.71 Å) [CsBr₈ cube]", "Cs2": "8 Br (2 at 3.65, 4 at 3.69 and 2 at 3.74 Å) [CsBr₈ cube]", "Na": "5 Br (1 at 2.84, 2 at 2.86 and 2 at 2.96 Å) [NaBr₅ trigonal bipyramid]", "Br1": "8 Cs (4 at 3.69 and 4 at 3.74 Å)", "Br2": "4 Na (2 at 2.86 and 2 at 2.96 Å) and 2 Cs at 3.65 Å", "Br3": "1 Na at 2.84 Å and 6 Cs (4 at 3.69 and 2 at 3.71 Å)"}, "lowest_mixture_of_other_formulas": [{"formula": "CsBr", "space_group": "Pm-3m", "share_of_atoms": 0.6, "formation_energy_eV_per_atom": -2.06, "structure_is_from": "the Materials Project"}, {"formula": "NaBr", "space_group": "Fm-3m", "share_of_atoms": 0.4, "formation_energy_eV_per_atom": -1.8, "structure_is_from": "the Materials Project"}], "energy_above_that_mixture_meV_per_atom": 23}, "structure": {"cell": {"a": 4.402, "b": 5.913, "c": 27.177}, "sites": [["Cs", "2a", 0, 0, 0], ["Cs", "4j", 0.5, 0, 0.3888], ["Na", "4j", 0.5, 0, 0.2146], ["Br", "2c", 0.5, 0.5, 0], ["Br", "4i", 0, 0, 0.2816], ["Br", "4j", 0.5, 0, 0.1101]], "relaxed_in": "r²SCAN+rVV10", "before_relaxation": {"source": "a calculated one, made by putting other elements into a structure from the Materials Project or the Crystallography Open Database and relaxing it with the learned potential PET-OMat", "space_group": "Immm", "cell": {"a": 4.565, "b": 6.063, "c": 27.89}, "sites": [["Cs", "2a", 0, 0, 0], ["Cs", "4j", 0.5, 0, 0.3866], ["Na", "4j", 0.5, 0, 0.2153], ["Br", "2c", 0.5, 0.5, 0], ["Br", "4i", 0, 0, 0.2801], ["Br", "4j", 0.5, 0, 0.1118]]}}, "notes_on_the_results": {"notes": ["Through its 5 Br, Na shares edges with 4 Na, and corners with 4 Na (Na–Br–Na 101 to 176°). That count leaves out Cs.", "The relaxed crystal is itself among the listed phases, one built by analogy with a form of Cs₃Li₂Br₅.", "No moments survive from a start with parallel spins.", "The band gap is direct, at Γ."], "on_the_method": {"known_error": "On compounds with a large volume per atom in our tests, it missed measured formation enthalpies by 0.06 eV per atom and volumes by 1.7% on average. Its competing phases and elements may have used any of our builds. Put on one zero, their energies agreed within 0.13 meV per atom in nine of ten, but about one magnetic run in fifty ended in another state."}}, "run_times": {"relaxation_and_ground_state": ["The learned potential PET-MAD, first guess at the structure, which DFT may not use (10 atoms): 12 s on 4 vCPUs (AMD EPYC).", "r²SCAN+rVV10 single point (10 atoms, 25 k-points, spin-polarised): 11 s on 4 vCPUs (Intel Xeon).", "r²SCAN+rVV10 relaxation (10 atoms, 25 k-points, 6 steps): 28 s on 4 vCPUs (Intel Xeon).", "r²SCAN+rVV10 relaxation (10 atoms, 144 k-points, 2 steps): 10 s on 16 vCPUs (Intel Xeon).", "r²SCAN+rVV10 single point with band energies (10 atoms, 25 k-points, bands at 50 k-points): 6 s on 16 vCPUs (Intel Xeon).", "r²SCAN+rVV10 single point with band energies (10 atoms, 25 k-points, bands at 4 k-points): 7 s on 4 vCPUs (Intel Xeon).", "Together these used 8.1 vCPU-minutes."]}}